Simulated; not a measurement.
{"formula": "BaPt3AuGa", "space_group": "P-6m2", "property": "electric field gradients and quadrupole couplings", "method": {"name": "r²SCAN", "program": "dft", "known_error": "These runs use's own PAW data, which differ from the ground state's."}, "notes": ["The gradients are for atoms at rest. Vzz is the tensor's principal value of largest size. A coupling is the size of eQVzz/h, for the isotope's tabulated quadrupole moment Q (Stone, IAEA, INDC(NDS)-0833, 2021).", "Spin–orbit coupling is left out, which can move the gradients at and beside Pt and Au. In our tests it moved some heavy elements' by next to nothing, and Bi's in Bi₂Se₃ by over half.", "We haven't compared a gradient at Pt with measurement, so the known error doesn't cover it."], "caution": "Some of these results are doubtful; see the notes after them.", "structure": {"cell": {"a": 5.787, "c": 4.126}, "sites": [["Ba", "1a", 0, 0, 0], ["Pt", "3k", 0.5056, 0.4944, 0.5], ["Au", "1c", "1/3", "2/3", 0], ["Ga", "1e", "2/3", "1/3", 0]], "relaxed_in": "r²SCAN", "starting_structure": "a calculated one from the Open Quantum Materials Database"}, "values": {"sites": {"Ba": {"Vzz_1e21_V_per_m2": 7.36, "asymmetry": 0.0, "isotope": "137Ba", "quadrupole_coupling_size_MHz": 42.0, "highest_NQR_line_MHz": 21.0}, "Pt": {"Vzz_1e21_V_per_m2": -18.8, "asymmetry": 0.45}, "Au": {"Vzz_1e21_V_per_m2": -28.5, "asymmetry": 0.0, "Vzz_axis": "along c", "isotope": "197Au", "quadrupole_coupling_size_MHz": 377, "highest_NQR_line_MHz": 189}, "Ga": {"Vzz_1e21_V_per_m2": -9.94, "asymmetry": 0.0, "isotope": "69Ga", "quadrupole_coupling_size_MHz": 41.1, "highest_NQR_line_MHz": 20.6}}}, "ground_state": {"method": "r²SCAN", "program": "dft", "energy_above_hull_meV_per_atom": 26, "magnetic_order": "none"}, "notes_on_the_results": {"notes": ["By Löwdin's projections in the DFT code, Au's d orbitals hold 9.62 electrons, and dxy + dx²−y² − (dxz + dyz)/2 − dz² is +0.06, with z along the axis of Vzz. These counts move charge from anions to cations, so they compare only between sites with like neighbours, and to about 0.03 electron. A positive imbalance makes Vzz more positive, but uneven p orbitals, which aren't counted, often outweigh it.", "The gradient at Pt is what is left of large parts that cancel.", "The gradient at Au is less sure than the known error says. Those of linear gold(I) were 11 to 38% too small, and those of square-planar gold(III) up to 1.9 mm/s off, most of all where the measured one is near zero.", "At Ba, Pt and Ga, a coarser mesh of k-points may change the gradient by up to a quarter, or by 0.04 × 10²¹ V/m² where it is small."]}, "run_times": {"this_property": ["r²SCAN single point with electric field gradients (6 atoms, 3,920 k-points): 94 s on 4 vCPUs (Intel Xeon).", "r²SCAN single point with electric field gradients on a coarser k-mesh as a check (6 atoms, 1,936 k-points): 23 s on 4 vCPUs (Intel Xeon).", "r²SCAN single point (6 atoms, 972 k-points): 29 s on 4 vCPUs (AMD EPYC).", "Together these used 9.7 vCPU-minutes."]}}